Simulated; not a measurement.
{"formula": "Ga2SbAs", "space_group": "I-42d", "property": "large polarons", "method": {"name": "r²SCAN+rVV10, by Fröhlich's model and Feynman's solution of it, from the band masses, the Born charges and the vibrations at Γ, with the response to a field in r²SCAN", "program": "dft", "known_error": "In our tests on six simple semiconductors and halides, the electrons' coupling lay within 20% of the value that follows from measurements in five (listed by Devreese, arXiv:cond-mat/0004497) and was half of it in CuCl (whose measured phonon we took from memory), and holes, edges of d or f bands and compounds of Pb, Bi or Po weren't tested."}, "notes": ["Spin–orbit coupling is left out. Where an edge is made of the levels of Sb or As, other than s levels, it can change that carrier's mass severalfold, and the other values change with the mass.", "Masses are in electron masses, at the polar phonons' energy from each band edge, and α is the Fröhlich coupling. The model leaves out short-range forces, which can trap a carrier whatever its α.", "The remaining notes are on the crystal's structure and ground state.", "Without spin–orbit coupling, a narrow gap in r²SCAN+rVV10 of a compound of Sb, Te, Hg or Tl can be too wide as well as too narrow.", "With spin–orbit coupling a gap in r²SCAN+rVV10 is usually too narrow, so it needn't be nearer the real one than the gap without."], "caution": "Some of these results are doubtful; see the notes after them.", "structure": {"cell": {"a": 5.88, "c": 11.717}, "sites": [["Ga", "8d", 0.2749, 0.25, 0.125], ["Sb", "4a", 0, 0, 0], ["As", "4b", 0, 0, 0.5]], "relaxed_in": "r²SCAN+rVV10", "starting_structure": "a calculated one from the Alexandria database"}, "values": {"electron_frohlich_coupling": 0.032, "electron_polaron_binding_meV": 1.0, "electron_polaron_mass_m_e": 0.042, "hole_frohlich_coupling": 0.089, "hole_polaron_binding_meV": 2.9, "hole_polaron_mass_m_e": 0.3, "mean_longitudinal_polar_phonon_meV": 32}, "ground_state": {"method": "r²SCAN+rVV10", "program": "dft", "energy_above_hull_meV_per_atom": 17, "magnetic_order": "none"}, "notes_on_the_results": {"notes": ["ε∞ is 13.50 and ε₀ is 15.1, and 1/ε∞ − 1/ε₀, as a mean over directions, is 0.00777. The longitudinal polar modes that screen most lie at about 32 meV.", "Electrons, at Γ: the conductivity mass is 0.042, and α uses ⟨√m⟩² = 0.040. Summed over the polar modes, α is 0.03, and with a mean phonon of 32 meV the length √(ħ/2mω) is 54.2 Å. The polaron is bound by 1.0 meV, and its mass is 0.042.", "Holes, at Γ: the conductivity mass is 0.30, and α uses ⟨√m⟩² = 0.31. Summed over the polar modes, α is 0.09, and with a mean phonon of 32 meV the length √(ħ/2mω) is 19.7 Å. The polaron is bound by 2.9 meV, and its mass is 0.30. By direction and band, the masses run from about 0.053 to 0.96 or more, so one mass stands for them only roughly.", "Each band within 0.12 eV of an edge is calculated out to 0.4 Å⁻¹ from it, and interpolated smoothly between the calculated directions. The conductivity mass is from the carriers' mean squared speed in those bands, by Boltzmann's weights. Their kT is set to two fifths of the phonons' energy, so that a parabolic band's current would be carried at that energy.", "For the coupling and the range of masses, a band is taken as a parabola in each direction, which understates α and the polaron's mass where it flattens further out. Where it doesn't reach the phonons' energy, the parabola is fitted where it comes nearest to that, and is rough. In the coupling, a split-off band counts by its Boltzmann factor at 300 K, or is left out if it's over 0.04 eV away and flat in some direction. A polaron's mass is the conductivity mass times the factor that Feynman's whole solution gives for the ellipsoid that best fits its band.", "With so narrow a calculated gap, ε∞ and a light band's mass can be far off, and the polarons' values with them."]}, "run_times": {"this_property": ["r²SCAN+rVV10 finite-difference Γ-point phonons with their ground state (8 atoms, 200 k-points): 6 s on one H100 GPU.", "r²SCAN DFPT permittivity and Born charges with their ground state (8 atoms, 200 k-points, further k-points of its own for the field's response): 61 s on 16 vCPUs (AMD EPYC).", "r²SCAN+rVV10 single point with band energies, 3 runs (8 atoms, 147 k-points): from 9 s (bands at 4 k-points) to 68 s (bands at 169 k-points) on 4 vCPUs, summing to 92 s.", "Together these used 22 vCPU-minutes and 6 s of an H100."]}}